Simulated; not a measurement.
{"formula": "Sr3Ca5Mn7FeO24", "space_group": "Cm", "property": "electric field gradients and quadrupole couplings", "method": {"name": "r²SCAN+U (U = 1.7 eV on Mn and 2.5 eV on Fe)", "program": "dft", "known_error": "In our tests on 74 crystals, none a known magnet or with a U, 83 quadrupole couplings lay typically 10% from the measured ones, but small ones can be far off, and in four salts with nearly degenerate d orbitals Fe's Mössbauer splittings were mostly 1.6 to 3 times too large."}, "notes": ["The gradients are for atoms at rest. Vzz is the tensor's principal value of largest size. A coupling is the size of eQVzz/h, for the isotope's tabulated quadrupole moment Q (Stone, IAEA, INDC(NDS)-0833, 2021). A site's number counts its element's sites in the structure's order.", "The gradients are those of the magnetic state, whose order, uneven filling of the orbitals or slight distortion can give a site a gradient or an asymmetry that the structure's symmetry forbids. Where it makes a site's atoms differ, the largest is given. An NQR line leaves out the hyperfine field of that order, which would split it.", "The remaining notes are on the crystal's structure and ground state.", "r²SCAN+U can choose the wrong magnetic order, or give one to a crystal that really has none."], "caution": "Some of these results are doubtful; see the notes after them.", "structure": {"cell": {"a": 10.72, "b": 10.619, "c": 7.486, "beta": 90}, "sites": [["Sr", "2a", 0, 0, 0], ["Sr", "4b", 0.2482, 0.2501, -0.0001], ["Ca", "2a", -0.002, 0, 0.499], ["Ca", "2a", 0.505, 0, 0.0001], ["Ca", "2a", 0.4976, 0, 0.5002], ["Ca", "4b", 0.2513, 0.2481, 0.4995], ["Mn", "2a", 0.2505, 0, 0.2532], ["Mn", "2a", 0.2504, 0, 0.7463], ["Mn", "2a", 0.7481, 0, 0.2534], ["Mn", "4b", 0.0001, 0.2511, 0.2532], ["Mn", "4b", -0.0001, 0.2508, 0.7465], ["Fe", "2a", 0.748, 0, 0.7464], ["O", "2a", 0.2164, 0, 0.4998], ["O", "2a", 0.283, 0, -0.0001], ["O", "2a", 0.7715, 0, 0.0011], ["O", "2a", 0.7162, 0, 0.4984], ["O", "4b", 0.0326, 0.2497, 0.4994], ["O", "4b", -0.024, 0.2531, 0.0002], ["O", "4b", 0.1199, 0.3776, 0.7765], ["O", "4b", 0.1206, 0.3779, 0.2223], ["O", "4b", 0.125, 0.1252, 0.2259], ["O", "4b", 0.1251, 0.1252, 0.7736], ["O", "4b", 0.3735, 0.3746, 0.2856], ["O", "4b", 0.3742, 0.1253, 0.2896], ["O", "4b", 0.3739, 0.1253, 0.7105], ["O", "4b", 0.3739, 0.3739, 0.7145]], "relaxed_in": "r²SCAN+U (U = 1.7 eV on Mn and 2.5 eV on Fe)", "starting_structure": "a calculated one from the Materials Project"}, "values": {"sites": {"Sr1": {"Vzz_1e21_V_per_m2": -2.2, "asymmetry": 0.5, "isotope": "87Sr", "quadrupole_coupling_size_MHz": 16.2, "highest_NQR_line_MHz": 2.65}, "Sr2": {"Vzz_1e21_V_per_m2": -2.83, "asymmetry": 0.96, "isotope": "87Sr", "quadrupole_coupling_size_MHz": 20.9, "highest_NQR_line_MHz": 3.21}, "Ca1": {"Vzz_1e21_V_per_m2": -1.72, "asymmetry": 0.31, "isotope": "43Ca", "quadrupole_coupling_size_MHz": 1.7, "highest_NQR_line_MHz": 0.361}, "Ca2": {"Vzz_1e21_V_per_m2": -1.1, "asymmetry": 0.69, "isotope": "43Ca", "quadrupole_coupling_size_MHz": 1.08, "highest_NQR_line_MHz": 0.22}, "Ca3": {"Vzz_1e21_V_per_m2": -1.62, "asymmetry": 0.07, "isotope": "43Ca", "quadrupole_coupling_size_MHz": 1.6, "highest_NQR_line_MHz": 0.342}, "Ca4": {"Vzz_1e21_V_per_m2": -1.71, "asymmetry": 0.27, "isotope": "43Ca", "quadrupole_coupling_size_MHz": 1.69, "highest_NQR_line_MHz": 0.36}, "Mn1": {"Vzz_1e21_V_per_m2": -0.2, "asymmetry": 0.07, "Vzz_axis": "towards a neighbouring O", "isotope": "55Mn", "quadrupole_coupling_size_MHz": 1.57, "highest_NQR_line_MHz": 0.47}, "Mn2": {"Vzz_1e21_V_per_m2": 0.07, "asymmetry": 0.72, "Vzz_axis": "at 49° to its shortest bond (to O)", "isotope": "55Mn", "quadrupole_coupling_size_MHz": 0.543, "highest_NQR_line_MHz": 0.151}, "Mn3": {"Vzz_1e21_V_per_m2": -2.24, "asymmetry": 0.19, "Vzz_axis": "towards a neighbouring O", "isotope": "55Mn", "quadrupole_coupling_size_MHz": 17.9, "highest_NQR_line_MHz": 5.33}, "Mn4": {"Vzz_1e21_V_per_m2": -0.54, "asymmetry": 0.65, "Vzz_axis": "towards a neighbouring O", "isotope": "55Mn", "quadrupole_coupling_size_MHz": 4.35, "highest_NQR_line_MHz": 1.22}, "Mn5": {"Vzz_1e21_V_per_m2": -1.94, "asymmetry": 0.28, "Vzz_axis": "towards a neighbouring O", "isotope": "55Mn", "quadrupole_coupling_size_MHz": 15.4, "highest_NQR_line_MHz": 4.56}, "Fe": {"Vzz_1e21_V_per_m2": 0.49, "asymmetry": 0.26}, "O1": {"Vzz_1e21_V_per_m2": 11.4, "asymmetry": 0.07, "isotope": "17O", "quadrupole_coupling_size_MHz": 7.09, "highest_NQR_line_MHz": 2.12}, "O2": {"Vzz_1e21_V_per_m2": 11.2, "asymmetry": 0.12, "isotope": "17O", "quadrupole_coupling_size_MHz": 6.92, "highest_NQR_line_MHz": 2.07}, "O3": {"Vzz_1e21_V_per_m2": 12.4, "asymmetry": 0.01, "isotope": "17O", "quadrupole_coupling_size_MHz": 7.66, "highest_NQR_line_MHz": 2.3}, "O4": {"Vzz_1e21_V_per_m2": 12.2, "asymmetry": 0.02, "isotope": "17O", "quadrupole_coupling_size_MHz": 7.53, "highest_NQR_line_MHz": 2.26}, "O5": {"Vzz_1e21_V_per_m2": 11.0, "asymmetry": 0.08, "isotope": "17O", "quadrupole_coupling_size_MHz": 6.82, "highest_NQR_line_MHz": 2.04}, "O6": {"Vzz_1e21_V_per_m2": 11.3, "asymmetry": 0.09, "isotope": "17O", "quadrupole_coupling_size_MHz": 6.97, "highest_NQR_line_MHz": 2.09}, "O7": {"Vzz_1e21_V_per_m2": 12.8, "asymmetry": 0.07, "isotope": "17O", "quadrupole_coupling_size_MHz": 7.91, "highest_NQR_line_MHz": 2.37}, "O8": {"Vzz_1e21_V_per_m2": 11.6, "asymmetry": 0.12, "isotope": "17O", "quadrupole_coupling_size_MHz": 7.18, "highest_NQR_line_MHz": 2.15}, "O9": {"Vzz_1e21_V_per_m2": 12.0, "asymmetry": 0.03, "isotope": "17O", "quadrupole_coupling_size_MHz": 7.45, "highest_NQR_line_MHz": 2.23}, "O10": {"Vzz_1e21_V_per_m2": 11.7, "asymmetry": 0.03, "isotope": "17O", "quadrupole_coupling_size_MHz": 7.22, "highest_NQR_line_MHz": 2.17}, "O11": {"Vzz_1e21_V_per_m2": 11.2, "asymmetry": 0.13, "isotope": "17O", "quadrupole_coupling_size_MHz": 6.92, "highest_NQR_line_MHz": 2.07}, "O12": {"Vzz_1e21_V_per_m2": 11.6, "asymmetry": 0.12, "isotope": "17O", "quadrupole_coupling_size_MHz": 7.17, "highest_NQR_line_MHz": 2.14}, "O13": {"Vzz_1e21_V_per_m2": 11.3, "asymmetry": 0.07, "isotope": "17O", "quadrupole_coupling_size_MHz": 6.97, "highest_NQR_line_MHz": 2.09}, "O14": {"Vzz_1e21_V_per_m2": 12.2, "asymmetry": 0.07, "isotope": "17O", "quadrupole_coupling_size_MHz": 7.58, "highest_NQR_line_MHz": 2.27}}}, "ground_state": {"method": "r²SCAN+U", "program": "dft", "energy_above_hull_meV_per_atom": 40, "magnetic_order": "ferrimagnetic"}, "notes_on_the_results": {"notes": ["By Löwdin's projections, Mn3's d orbitals hold 4.99 electrons, and dxy + dx²−y² − (dxz + dyz)/2 − dz² is −0.06, with z along the axis of Vzz; Mn4's d orbitals hold 4.98 electrons, and dxy + dx²−y² − (dxz + dyz)/2 − dz² is 0.00, with z along the axis of Vzz; Mn5's d orbitals hold 4.99 electrons, and dxy + dx²−y² − (dxz + dyz)/2 − dz² is −0.07, with z along the axis of Vzz. These counts move charge from anions to cations, so they compare only between sites with like neighbours, and to about 0.03 electron. A positive imbalance makes Vzz more positive, but uneven p orbitals, which aren't counted, often outweigh it.", "At Sr1, Sr2, Ca1, Ca2, Ca3, Ca4, Fe, O1, O2, O3, O4, O5, O6, O7, O8, O9, O10, O11, O12, O13 and O14, a coarser mesh of k-points may change the gradient by up to a quarter, or by 0.04 × 10²¹ V/m² where it is small.", "Where the asymmetry is near 1, Vzz's sign and axis say little.", "The remaining notes are on the crystal's structure and ground state.", "The electrons with a U may settle in several states, and this is the lowest that a search found in this cell.", "The crystal comes out as a metal with its U, which suits insulators: a U favours moments, and an order of charges or orbitals that would open a gap can be missed."]}, "run_times": {"this_property": ["r²SCAN+U single point with electric field gradients, 2 runs (40 atoms, spin-polarised): 4.0 min (128 k-points) and 12 min (250 k-points) on 16 vCPUs (Intel Xeon).", "r²SCAN+U single point (40 atoms, 200 k-points, spin-polarised): 10 min on 16 vCPUs (Intel Xeon).", "Together these used 6.9 vCPU-hours."]}}